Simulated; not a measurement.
{"formula": "SrCa2P2", "space_group": "P-3m1", "property": "point defect", "of": {"defect": "interstitial P"}, "method": {"name": "r²SCAN+rVV10 supercell at one k-point, searched from several starting structures in PBEsol, corrected for its size, and set against HSE06's band edges", "program": "VASP 6.6.1, with our DFT code for the band edges and the permittivity, and pydefect 0.10.1 for the correction", "known_error": "This sort of defect wasn't checked systematically, but donors' levels deeper than 0.1 eV were 0.4 eV from measured ones on average, and anion vacancies' 0.6 eV, and localised holes were up to 0.8 eV too deep; formation energies were 0.5 eV off for Schottky and Frenkel pairs, nearly all in halides, and a like calculation of neutral oxygen vacancies was 0.8 eV off."}, "notes": ["Charges from +3 to −3 were calculated, in a supercell of 50 atoms whose images lie 11.0 Å apart. There, at one mean-value k-point, away from Γ, VASP relaxed 25 defect structures with PBEsol, and then, with r²SCAN+rVV10, the best at each charge that the defect held. A relaxation stops, often at its first step in the second functional, once it is predicted to gain under 4 meV more in the first or 8 meV in the second, and that gain is counted. One that runs out of steps may have up to 50 meV left. The size correction (after Kumagai and Oba) uses a static permittivity of 12.0 to 14.9 by axis.", "The remaining notes are on the crystal's structure and ground state.", "The gap in r²SCAN+rVV10 is typically 20 to 30% too narrow, by our tests."], "caution": "Some of these results are doubtful; see the notes after them.", "values": {"host_band_gap_eV": 2.32, "stable_charges": [3, 2, 1, -1, -2, -3], "further_charges_may_be_stable": true, "transition_levels": [{"charges": "+3/+2", "above_valence_band_eV": 0.04, "below_conduction_band_eV": 2.28}, {"charges": "+2/+1", "above_valence_band_eV": 0.33, "below_conduction_band_eV": 1.99}, {"charges": "+1/-1", "above_valence_band_eV": 1.15, "below_conduction_band_eV": 1.17}, {"charges": "-1/-2", "above_valence_band_eV": 1.9, "below_conduction_band_eV": 0.42}, {"charges": "-2/-3", "above_valence_band_eV": 2.01, "below_conduction_band_eV": 0.31}], "formation_energy_with_fermi_level_at_valence_band_top_eV": {"+3": 0.78, "+2": 0.82, "+1": 1.15, "0": 2.3, "-1": 3.45, "-2": 5.35, "-3": 7.36}, "formation_energy_with_fermi_level_in_mid_gap_eV": 2.29, "growth_for_these_energies": {"favours_the_defect": "most", "chemical_potentials_from_elements_at_0_K_eV": {"P": -1.18}, "in_equilibrium_with": ["solid Ca₄P₃ (structure by analogy)", "solid Sr₂Ca₃P₄ (structure by analogy)"]}, "opposite_growth": {"chemical_potentials_from_elements_at_0_K_eV": {"P": -3.33}, "in_equilibrium_with": ["elemental Sr", "solid Ca₅P₃ (structure by analogy)"], "adds_to_formation_energy_eV": 2.15}, "unpaired_electrons": {"+3": 0, "+2": 1, "+1": 0, "-1": 0, "-2": 1, "-3": 0}, "capture_of_a_carrier": {"charge_before": 1, "captures": "electron", "zero_phonon_line_eV": 1.17, "relaxation_energy_eV": 0.84, "mean_phonon_energy_meV": 17, "huang_rhys_factor": 49.6, "classical_barrier_to_nonradiative_capture_eV": 0.03, "emission_peak_if_radiative_eV": null, "emission_width_at_300_K_eV": null}}, "structure": {"cell": {"a": 4.689, "c": 7.435}, "sites": [["Sr", "1a", 0, 0, 0], ["Ca", "2d", "1/3", "2/3", 0.3532], ["P", "2d", "1/3", "2/3", 0.7555]], "relaxed_in": "r²SCAN+rVV10", "starting_structure": "a calculated one from the Alexandria database"}, "ground_state": {"method": "r²SCAN+rVV10", "program": "our DFT code", "energy_above_hull_meV_per_atom": 0, "magnetic_order": "none"}, "notes_on_the_results": {"notes": ["Aligned by the mean electrostatic potential, HSE06's valence-band top lies 0.24 eV below r²SCAN+rVV10's, and its conduction-band bottom 0.15 eV above r²SCAN+rVV10's, whose gap is 1.93 eV with the supercell's settings. Unless it is said below, a deep level stays put while those edges move, so its depth changes by that edge's shift.", "The level (+1/−1) takes more than one electron at once, but there the charge 0 lies 0.00 eV higher, so near that a negative U isn't shown. At the level (−2/−3) the hole is localised on and around one P (one with 6 Ca and 2 Sr neighbours), though it is at the point of spreading. Its energy is taken from the orbital that it empties, in the distorted cell with that orbital filled, since r²SCAN would spread it out, and moves with the valence-band top from r²SCAN to HSE06. In our tests holes that spread this far over their neighbours came out 0.2 to 0.3 eV too deep in a cell of the usual size.", "At a charge of −3, it has 6 Ca at 2.76 Å. At a charge of −1, it has 1 P at 2.28 Å and 3 Ca at 2.71 to 2.76 Å. At a charge of +1, it has 2 P at 2.29 Å and 1 Ca at 2.70 Å. At a charge of +2, with one unpaired electron and 59% of the atoms' spin on two P, it has 2 P at 2.26 Å. At a charge of +3, it has 3 P at 2.33 to 2.36 Å. At a charge of −2 the defect has the localised hole. 32% of its orbital is on one P, with 31% in all on two more P nearby. The first P's 6 bonds to Ca, of 2.76 Å, lengthen by between 0.01 and 0.04 Å, and its 2 bonds to Sr, of 3.62 Å, lengthen by 0.07 Å.", "From its element at 0 K, whatever else that would form, it costs 1.18 eV less.", "At a charge of +1 the defect can capture an electron from the conduction-band bottom, which frees 1.17 eV. The atoms then move, by 6.9 amu^½ Å in mass-weighted distance, and give 0.84 eV to phonons, so the emission peaks at 0.32 eV. Of that relaxation, 0.14 eV is the correction for the cell's size, mostly for the ions' polarisation beyond it. The motion and its forces are only those within the cell. By the forces that set off that motion, the phonons' mean energy is 17 meV, and so the Huang–Rhys factor is 50. That makes the band 0.28 eV wide at half its height in the cold, and 0.50 eV at 300 K. The two states' parabolas cross 0.03 eV up, which is the classical barrier to capture without light. Any error in HSE06's gap passes into these energies. This capture is at the level (+1/0), 1.16 eV above the valence-band top and 1.17 eV below the conduction-band bottom. That isn't among the levels above, since the state at a charge of 0 misses being stable by 0.00 eV where it comes nearest. In that state, with one unpaired electron and 41% of the atoms' spin on one P, it has 1 P at 2.23 Å. Stiff modes rule the phonons' mean energy, so the Huang–Rhys factor is a lower bound. By these energies so much of what the capture frees goes to phonons that it would hardly give light, so its peak and width are only for information. In our tests in GaN, this method's emission peaks were 0.15 to 0.9 eV too low.", "That near the valence-band top, and at so high a charge, (+3/+2) may not lie in the gap at all, given the error of the correction for the cell's size. The search stops at a charge of +3, though the defect has more electrons to lose. So a level may be missing, and the formation energy too high where the Fermi level is low.", "The size correction reaches 1.7 eV, so the energy at a charge of +3 is less sure. The level (+3/+2) lies inside r²SCAN's own valence band, and would leave the gap if it moved with that edge to HSE06's. The charge −2 is stable by only 0.06 eV, which is within this method's error, so it may not be stable at all. Each charge's spin was chosen at a k-point that splits degenerate levels, and in PBEsol unless another came close there, so a higher one may be the true one. Only its likeliest places were calculated, so a lower one may have been missed. Only the nearest neighbours are listed, so longer bonds may be left out."]}, "run_times": {"this_property": ["Our DFT code, r²SCAN single point, 2 runs (5 atoms): 5 s (75 k-points) and 7 s (320 k-points) on 4 vCPUs (AMD EPYC).", "Our DFT code, r²SCAN single point with band energies, 2 runs (5 atoms, 75 k-points): 5 s (bands at 21 k-points) and 9 s (bands at 68 k-points) on 4 vCPUs (AMD EPYC).", "Our DFT code, HSE06 single point with band energies (5 atoms, 75 k-points, bands at 4 k-points): 29 s on 16 vCPUs (AMD EPYC).", "Our DFT code, r²SCAN single point with band energies (5 atoms, 144 k-points, bands at 4 k-points): 7 s on 4 vCPUs (AMD EPYC).", "Our DFT code, r²SCAN DFPT Γ-point phonons, permittivity and Born charges with their ground state (5 atoms, 144 k-points, further k-points of its own for the field's response): 12 s on 16 vCPUs (AMD EPYC).", "pydefect, finite-size charge corrections, 37 runs: 2 to 5 s each on 4 vCPUs (AMD EPYC), summing to 87 s.", "Its runs, timed or not, include those on the perfect crystal, and any on an element, but not those behind its hull of competing phases."]}}